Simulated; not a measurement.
{"formula": "TiPd2", "space_group": "I4/mmm", "property": "shifts of the vibrations at Γ with pressure", "method": {"name": "harmonic modes at Γ, from force constants by perturbation theory in r²SCAN, in cells with 2% less and more volume, with the shape and atoms relaxed", "program": "The DFT code, with our own scripts for the modes and their slopes", "known_error": "In our only test on a metal, Sb, the slope was nearly twice the measured one, while in 14 insulators without moments, half of 62 measured slopes, all under 10 cm⁻¹ per GPa, were met within 0.4."}, "notes": ["A Grüneisen parameter is −d ln ν/d ln V, and a slope is that times the frequency over the bulk modulus, both at zero pressure and 0 K.", "In our tests, two codes' Grüneisen parameters differed by up to 0.15 for lines above 170 cm⁻¹, and mostly by up to 0.4 for those from 90 to 150, and none under 90 was compared. For a line near 90 cm⁻¹ that pressure softens fast, they were −5.9 and −4.4.", "The k-points can move a metal's low modes far: in our tests a denser mesh raised one by half in one metal, and made a large imaginary one real in another.", "Wavevectors q are in the reciprocal axes of the conventional cell."], "caution": "Some of these results are doubtful; see the notes after them.", "structure": {"cell": {"a": 3.244, "c": 8.681}, "sites": [["Ti", "2a", 0, 0, 0], ["Pd", "4e", 0, 0, 0.3429]], "relaxed_in": "r²SCAN", "starting_structure": "a calculated one from the Materials Project"}, "values": {"highest_mode_slope_cm-1_per_GPa": 2.2, "highest_mode_gruneisen_parameter": 1.8, "least_gruneisen_parameter_of_modes_from_50_cm-1": 1.8, "modes": [{"frequency_cm-1": 137, "symmetry": "Eg", "allowed_in": "Raman", "gruneisen_parameter": 2.9, "slope_cm-1_per_GPa": 2.3, "kinetic_energy_and_motion": "Pd 100%"}, {"frequency_cm-1": 196, "symmetry": "Eu", "allowed_in": "infrared", "gruneisen_parameter": 2.36, "slope_cm-1_per_GPa": 2.6, "kinetic_energy_and_motion": "Ti 82%, Pd 18%"}, {"frequency_cm-1": 198, "symmetry": "A2u", "allowed_in": "infrared", "gruneisen_parameter": 2.09, "slope_cm-1_per_GPa": 2.3, "kinetic_energy_and_motion": "Ti 82%, Pd 18%"}, {"frequency_cm-1": 211, "symmetry": "A1g", "allowed_in": "Raman", "gruneisen_parameter": 1.8, "slope_cm-1_per_GPa": 2.2, "kinetic_energy_and_motion": "Pd 100%"}], "bulk_modulus_GPa": 176, "percent_change_of_axes_for_1_percent_of_volume": {"a": 0.32, "c": 0.36}}, "ground_state": {"method": "r²SCAN", "program": "dft", "energy_above_hull_meV_per_atom": 0, "magnetic_order": "none"}, "notes_on_the_results": {"notes": ["If it's really a metal, free electrons largely hide the infrared lines.", "Its harmonic spectrum, by frozen waves, has a mode of 12i cm⁻¹ at q = (1/2, 1/2, 0), so the crystal may distort at 0 K, and all of this is for the undistorted structure."]}, "run_times": {"this_property": ["r²SCAN relaxation in a fixed cell, 5 runs (3 atoms, 4,608 k-points): from 5 s (2 steps) to 9 s (3 steps) on 16 vCPUs (AMD EPYC), summing to 34 s.", "r²SCAN DFPT Γ-point phonons with their ground state, 3 runs (3 atoms, 4,608 k-points): 71 to 92 s each on 16 vCPUs (AMD EPYC), summing to 4.2 min.", "Together these used 76 vCPU-minutes."]}}